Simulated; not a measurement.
{"formula": "MgNiCu14", "space_group": "Amm2", "property": "electric field gradients and quadrupole couplings", "method": {"name": "r²SCAN", "program": "dft", "known_error": "In our tests on 74 crystals, 83 quadrupole couplings of various elements lay typically 10% from the measured ones, and within 25% four times in five, though small ones can be far off."}, "caution": "Some of these results are doubtful; see the notes after them.", "structure": {"cell": {"a": 8.347, "b": 5.07, "c": 8.829}, "sites": [["Mg", "2a", 0, 0, 0], ["Ni", "2a", 0, 0, 0.4982], ["Cu", "2b", 0.5, 0, 0.3315], ["Cu", "2b", 0.5, 0, 0.8306], ["Cu", "4c", 0.2456, 0, 0.6648], ["Cu", "4c", 0.2548, 0, 0.1678], ["Cu", "4d", 0, 0.2475, 0.2509], ["Cu", "4e", 0.5, 0.249, 0.5822], ["Cu", "8f", 0.2544, 0.2465, 0.4152]], "relaxed_in": "r²SCAN", "starting_structure": "a calculated one from the Alexandria database"}, "values": {"sites": null}, "ground_state": {"method": "r²SCAN", "program": "dft", "energy_above_hull_meV_per_atom": 33, "magnetic_order": "none"}, "notes_on_the_results": {"notes": ["The gradients are for atoms at rest. Vzz is the tensor's principal value of largest size, in 10²¹ V/m², and η its asymmetry. C_Q is the size of eQVzz/h, for ⁶³Cu, which has spin 3/2 and Q = −220 mb (Stone, IAEA, INDC(NDS)-0833, 2021). A site's number counts its element's sites in the structure's order. None is given as a value, since a gradient at Cu didn't settle.", "The gradient at Cu1 didn't settle, since its Vzz of about −0.09 changes by 0.18 on a coarser mesh of k-points.", "The gradient at Cu2 didn't settle, since its Vzz of about +0.26 changes by 0.25 on a coarser mesh of k-points.", "At Cu3, Vzz = −0.77 along its bonds to Cu and Ni and η = 0.07, so ⁶³Cu has C_Q = 4.11 MHz and its NQR line at 2.06 MHz. A coarser mesh of k-points changes it by 19%.", "At Cu4, Vzz = +1.29 along its bonds to Cu and Mg and η = 0.03, so ⁶³Cu has C_Q = 6.88 MHz and its NQR line at 3.44 MHz. A coarser mesh of k-points changes it by 10%.", "At Cu5, Vzz = +3.72 towards a neighbouring Mg and η = 0.35, so ⁶³Cu has C_Q = 19.8 MHz and its NQR line at 10.1 MHz.", "The gradient at Cu6 didn't settle, since its Vzz of about +0.16 changes by 0.19 on a coarser mesh of k-points.", "At Cu7, Vzz = +1.52 at 43° to its shortest bond (to Cu) and η = 0.70, so ⁶³Cu has C_Q = 8.06 MHz and its NQR line at 4.35 MHz. A coarser mesh of k-points changes it by 9%.", "By Löwdin's projections, Cu4's d orbitals hold 9.81 electrons, and dxy + dx²−y² − (dxz + dyz)/2 − dz² is 0.00, with z along the axis of Vzz; Cu5's d orbitals hold 9.80 electrons, and dxy + dx²−y² − (dxz + dyz)/2 − dz² is −0.01, with z along the axis of Vzz; Cu7's d orbitals hold 9.81 electrons, and dxy + dx²−y² − (dxz + dyz)/2 − dz² is 0.00, with z along the axis of Vzz. These counts move charge from anions to cations, so they compare only between sites with like neighbours, and to about 0.03 electron. A positive imbalance makes Vzz more positive, but uneven p orbitals, which aren't counted, often outweigh it.", "Vzz at other sites: Mg −0.51, Ni +2.29.", "At another element's site that isn't called unsure, a coarser mesh of k-points may change the gradient by up to a quarter, or by 0.04 × 10²¹ V/m² where it is small."]}, "run_times": {"this_property": ["r²SCAN single point with electric field gradients, 2 runs (16 atoms): 38 s (500 k-points) and 78 s (1,024 k-points) on 16 vCPUs (Intel Xeon).", "r²SCAN single point (16 atoms, 1,200 k-points): 3.0 min on 16 vCPUs (Intel Xeon).", "Together these used 80 vCPU-minutes."]}}